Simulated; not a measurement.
{"formula": "AlPO4", "space_group": "C222_1", "property": "Bader charges", "method": {"name": "r²SCAN, with Bader's analysis of the density", "program": "our DFT code", "known_error": "In our tests on over 100 crystals, our DFT code's and VASP's mean charges of an element differed by 0.01 e in the median, and by about 0.3 e at most, in perchlorates, where our DFT code's match a calculation with all the electrons."}, "notes": ["A Bader charge is not an oxidation state: in a salt it's usually smaller, and in an alloy it also counts how the atoms share the space.", "Our own script averages the atoms' charges, and gives any maximum of the density on a bond between two like atoms of a non-metal or metalloid to those atoms.", "The remaining notes are on the crystal's structure and ground state.", "The gap in r²SCAN is typically 20 to 30% too narrow, by our tests."], "caution": "The crystal's structure or ground state is in some doubt; see the notes after the results.", "structure": {"cell": {"a": 7.096, "b": 7.111, "c": 6.996}, "sites": [["Al", "4a", 0.1974, 0, 0], ["P", "4b", 0, 0.3043, 0.25], ["O", "8c", 0.0541, 0.1828, 0.0784], ["O", "8c", 0.1662, 0.4286, 0.3067]], "relaxed_in": "r²SCAN", "starting_structure": "a calculated one from the Materials Project"}, "values": {"mean_charges_e": {"Al": 2.6, "P": 3.95, "O": -1.64}, "mean_basin_volumes_Å3": {"Al": 3.5, "P": 2.7, "O": 19.3}}, "ground_state": {"method": "r²SCAN", "program": "our DFT code", "energy_above_hull_meV_per_atom": 8, "magnetic_order": "none"}, "notes_on_the_results": {"notes": ["The basins leave out 6% of the cell, where the density is under 0.001 electrons per bohr³.", "The remaining notes are on the crystal's structure and ground state.", "The crystal lies 8 meV per atom above another structure of this formula, a measured one (COD 9010367) in space group P3_121."]}, "run_times": {"this_property": ["Our DFT code, r²SCAN single point with Bader charges (12 atoms, 216 k-points): 31 s on 4 vCPUs (AMD EPYC)."]}}